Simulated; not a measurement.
{"formula": "Tl2SeBr4Cl2", "space_group": "I4/mmm", "property": "orbital make-up of the electronic states", "method": {"name": "r²SCAN+rVV10, with Löwdin's projections of the states", "program": "our DFT code", "known_error": "In our tests on 61 crystals, our DFT code and VASP agreed within 0.05 eV on a centre and 1 point on a share nine times in ten, but another choice of orbitals often changes a share by 10 to 60% of itself, and typically moves a centre by 0.1 eV, or by 0.3 for an early metal's d and 0.7 for a metal's p."}, "notes": ["Our DFT code projects the states on free atoms' orbitals, made orthogonal by Löwdin's method, and our own script averages over energy, so counts and shares are approximate.", "A shell's centre is the mean energy of the middle 80% of its filled states, over all its element's atoms, and its marks are the means around their 10% and 90% points. Its count includes its share of the bonds, so a formally empty shell has one too.", "Energies are from the valence-band top, and states are counted down to −17 eV. A shell may have gaps between its marks, so its centre is a mean and needn't be a level. Weight in a distant band can pull a mark far out, and the centre too.", "The shares of the highest filled and the lowest empty state are means over any states that are degenerate with them. Those within 0.3 eV can differ, since a flatter band nearby can outweigh that state.", "The rest of the states lies in shells that aren't named, such as most elements' outer s, or in no orbital, as between the atoms.", "These states are calculated without spin–orbit coupling, which would split Br 4p, Se 4p and Tl 6p.", "The remaining notes are on the crystal's structure and ground state.", "Without spin–orbit coupling, the gap in r²SCAN+rVV10 of a halide of Tl or Pb is typically about 10% too narrow."], "values": {"filled_shells": {"Tl 6s": {"electrons_per_atom": 2.0, "centre_eV": -3.25, "lower_mark_eV": -4.3, "upper_mark_eV": -0.8}, "Tl 6p": {"electrons_per_atom": 0.7, "centre_eV": null, "lower_mark_eV": null, "upper_mark_eV": -1.0}, "Se 4p": {"electrons_per_atom": 3.1, "centre_eV": null, "lower_mark_eV": null, "upper_mark_eV": -4.0}, "Br 4p": {"electrons_per_atom": 5.2, "centre_eV": -1.49, "lower_mark_eV": -4.3, "upper_mark_eV": -0.4}, "Cl 3p": {"electrons_per_atom": 5.4, "centre_eV": -1.86, "lower_mark_eV": -4.6, "upper_mark_eV": -0.6}}, "shares_within_0.3_eV_of_the_valence_band_top_percent": {"Br 4p": 70, "Cl 3p": 17, "Tl 6s": 5, "Tl 6p": 1, "the rest": 7}, "shares_within_0.3_eV_of_the_conduction_band_bottom_percent": {"Se 4p": 47, "Br 4p": 37, "Cl 3p": 7, "Tl 6p": 1, "the rest": 8}, "shares_of_the_highest_filled_state_percent": {"Br 4p": 69, "Cl 3p": 15, "Tl 6s": 7, "the rest": 9}, "shares_of_the_lowest_empty_state_percent": {"Se 4p": 50, "Br 4p": 34, "Cl 3p": 7, "the rest": 9}}, "structure": {"cell": {"a": 7.264, "c": 9.838}, "sites": [["Tl", "4d", 0, 0.5, 0.25], ["Se", "2a", 0, 0, 0], ["Br", "8h", 0.2503, 0.2503, 0], ["Cl", "4e", 0, 0, 0.2444]], "relaxed_in": "r²SCAN+rVV10", "starting_structure": "a calculated one, made by putting other elements into a structure from the Materials Project or the Crystallography Open Database and relaxing it with the learned potential PET-OMat"}, "ground_state": {"method": "r²SCAN+rVV10", "program": "our DFT code", "energy_above_hull_meV_per_atom": 2, "magnetic_order": "none"}, "notes_on_the_results": {"notes": ["Part of Tl 6p lies far down, among the s bands, which pull its lower mark down to −14.9 eV, and can pull its centre too, which comes out at −4.56 eV, so neither is given as a value.", "Part of Se 4p lies far down, among the s bands, which pull its lower mark down to −12.2 eV, and can pull its centre too, which comes out at −5.43 eV, so neither is given as a value.", "The remaining notes are on the crystal's structure and ground state.", "The crystal's relaxation began in space group I4/m with 9 atoms in the primitive cell, and ended within 0.03 Å of the higher symmetry of space group I4/mmm."]}, "run_times": {"this_property": ["Our DFT code, r²SCAN+rVV10 single point with density of states (9 atoms, 5×5×5 k-mesh, 11×11×11 k-mesh for the density of states): 25 s on 16 vCPUs (Intel Xeon)."]}}